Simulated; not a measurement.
{"formula": "ScGe", "space_group": "Cmcm", "property": "dilute substitutional solute", "of": {"solute": "Te"}, "method": {"name": "r²SCAN supercell, relaxed in a fixed cell and corrected for its strain", "program": "dft", "known_error": "In pure non-magnetic metals, plain r²SCAN missed 22 measured heats of solution by 0.13 eV on average and up to 0.5, 32 changes of volume by 0.6 Å³ and up to 3.8, with transition metals' the worst, and 18 bindings with a vacancy by 0.07 eV and up to 0.2, and all three heats at saturation were 0.3 to 0.7 eV too high; no compound was checked."}, "notes": ["One atom of Te took the place of one of Ge or Sc in a supercell of 48 atoms that repeats every 10.1 Å, and the atoms were relaxed in the fixed cell. Each of two unlike sites was calculated."], "values": {"replaces": "Ge", "heat_of_solution_from_its_element_eV": -0.14, "chemical_potential_of_the_replaced_atom_for_that_heat_from_its_element_eV": -0.61, "heat_of_solution_at_saturation_eV": 1.71, "change_of_volume_Å3_per_solute_atom": 10.2}, "structure": {"cell": {"a": 4.013, "b": 10.085, "c": 3.768}, "sites": [["Sc", "4c", 0, 0.1364, 0.25], ["Ge", "4c", 0, 0.4102, 0.25]], "relaxed_in": "r²SCAN", "starting_structure": "a calculated one from the Materials Project"}, "ground_state": {"method": "r²SCAN", "program": "dft", "energy_above_hull_meV_per_atom": 0, "magnetic_order": "none"}, "notes_on_the_results": {"notes": ["Its heat of solution on Ge is −0.14 eV, counted from trigonal Te (space group P3_121), so dissolving it gives off heat. That is for the growth of the host that favours the solute most, with a chemical potential, counted from the element at 0 K, of −0.61 eV for Ge, in equilibrium with solid Sc₅Ge₄ from the Materials Project. The heat would be 1.69 eV on Sc, in the growth that favours each. So those differences needn't be site preferences. The Te prefers the site of Ge to that of Sc by 2.43 eV where the host is grown poorest in Ge, and the site of Ge to that of Sc by 1.21 eV where it is poorest in Sc. At saturation the heat on Ge is 1.71 eV, with chemical potentials, counted from the elements at 0 K, of −1.24 eV for Te and 0.00 eV for Ge, in equilibrium with solid Sc₂GeTe (structure by analogy). That heat depends on how stable solid Sc₂GeTe really is, for which only a predicted structure was used. The higher the heat at saturation, the less dissolves.", "With the Te on Ge, relaxing moves the nearest atoms: 2 Ge by 0.19 Å outwards; 7 Sc by between 0.05 Å inwards and 0.17 Å outwards. The Te ends 0.17 Å off the site, and as nearest neighbours has 7 Sc at 2.76 to 3.12 Å and 2 Ge at 2.92 Å. By the cell's stress and the host's bulk modulus, each atom of Te would swell the crystal by 10.2 Å³, or 53% of a mean atom's volume. For the fixed cell's strain, 0.02 eV has been taken off its energy there. This state has no moments, and no run started with one on the solute.", "On Sc the Te would change the volume by +14.0 Å³, ends 0.78 Å off the site, and has 1 Ge at 2.55 Å.", "No site between the atoms was calculated. Each cell was relaxed again after the Te had been pushed 0.3 Å off its place, so that no symmetry could hold it. That gained no more than 0.02 eV. A lower form may still have been missed. Zero-point motion and the entropy of vibrations are left out."]}, "run_times": {"this_property": ["Choice of a supercell: 2 s on 16 vCPUs (Intel Xeon).", "r²SCAN single point (4 atoms, 1,920 k-points): 49 s on 4 vCPUs (Intel Xeon Platinum 8488C).", "r²SCAN single point, 6 runs: from 19 s (4 atoms, 1,920 k-points) to 1.8 min (48 atoms, 160 k-points) on 16 vCPUs (AMD EPYC), summing to 6.5 min.", "r²SCAN relaxation in a fixed cell, 6 runs (48 atoms, 3×3×3 k-mesh): from 47 s (4 steps) to 2.4 min (6 steps) on 16 vCPUs (AMD EPYC), summing to 7.7 min.", "Together these used 3.9 vCPU-hours.", "Its runs, timed or not, include those on the perfect crystal, but not any shared ones behind its elements' energies and its competing phases."]}}